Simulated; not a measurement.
{"formula": "Y8RuIn2", "space_group": "C2/m", "property": "orbital make-up of the electronic states", "method": {"name": "r²SCAN, with Löwdin's projections of the states", "program": "our DFT code", "known_error": "In our tests on 61 crystals, our DFT code and VASP agreed within 0.05 eV on a centre and 1 point on a share nine times in ten, but another choice of orbitals often changes a share by 10 to 60% of itself, and typically moves a centre by 0.1 eV, or by 0.3 for an early metal's d and 0.7 for a metal's p."}, "notes": ["Our DFT code projects the states on free atoms' orbitals, made orthogonal by Löwdin's method, and our own script averages over energy, so counts and shares are approximate.", "A shell's centre is the mean energy of the middle 80% of its filled states, over all its element's atoms, and its marks are the means around their 10% and 90% points. Its count includes its share of the bonds, so a formally empty shell has one too.", "Energies are from the Fermi level, and states are counted down to −12 eV, or −17 for Y 4d, In 5s and In 5p. A shell may have gaps between its marks, so its centre is a mean and needn't be a level. Weight in a distant band can pull a mark far out, and the centre too.", "Densities of states are of both spins, and are converged to about 5%, except beside narrow peaks and in dips. Those at the Fermi level are averaged over about 0.1 eV, so beside a steep edge they take in its tail.", "The rest of the states lies in shells that aren't named, such as most elements' outer s, or in no orbital, as between the atoms. Most metals' empty p shells aren't projected on, so their neighbours' counts and shares take in part of that weight.", "The d shell of Y is wide enough to take in part of the neighbours' states, so its weight in the filled states and at the Fermi level can be too high.", "These states are calculated without spin–orbit coupling, which would split In 5p.", "The remaining notes are on the crystal's structure and ground state.", "r²SCAN can give a metal moments that are too large, or that the real one lacks, and can choose the wrong order."], "structure": {"cell": {"a": 17.942, "b": 5.386, "c": 6.954, "beta": 112.86}, "sites": [["Y", "4i", 0.0927, 0, 0.4168], ["Y", "4i", 0.1446, 0, 0.9372], ["Y", "4i", 0.2995, 0, 0.7242], ["Y", "4i", 0.4879, 0, 0.2205], ["Ru", "2a", 0, 0, 0], ["In", "4i", 0.3234, 0, 0.3002]], "relaxed_in": "r²SCAN", "starting_structure": "a calculated one from the Alexandria database"}, "values": {"filled_shells": {"Y 4d": {"electrons_per_atom": 2.0, "centre_eV": -1.45, "lower_mark_eV": -3.4, "upper_mark_eV": -0.2}, "Ru 4d": {"electrons_per_atom": 7.5, "centre_eV": -2.18, "lower_mark_eV": -2.7, "upper_mark_eV": -1.4}, "In 5s": {"electrons_per_atom": 1.2, "centre_eV": -5.89, "lower_mark_eV": -6.5, "upper_mark_eV": -4.2}, "In 5p": {"electrons_per_atom": 2.6, "centre_eV": -1.82, "lower_mark_eV": -3.2, "upper_mark_eV": -0.8}}, "states_at_the_fermi_level_per_eV_per_atom": 0.71, "mean_states_per_eV_per_atom_in_ranges_from_the_fermi_level": {"−1.5 to 0 eV": 0.81, "−0.3 to 0 eV": 0.8, "0 to 0.3 eV": 0.82, "0 to 1.5 eV": 1.14}, "shares_at_the_fermi_level_percent": {"Y 4d": 81, "In 5p": 5, "Ru 4d": 3, "the rest": 10}, "states_at_the_fermi_level_per_eV_per_atom_of_its_element": {"Y 4d": 0.79, "Ru 4d": 0.24, "In 5s": 0.016, "In 5p": 0.2}}, "ground_state": {"method": "r²SCAN", "program": "our DFT code", "energy_above_hull_meV_per_atom": 61, "magnetic_order": "antiferromagnetic"}, "notes_on_the_results": {"notes": ["Within 1.5 eV of the Fermi level the density of states, per eV and atom and averaged over about 0.1 eV, is highest (1.41) at +1.05 eV. Within 1.5 eV of the Fermi level it is lowest (0.44) at −0.50 eV."]}, "run_times": {"this_property": ["Our DFT code, r²SCAN single point with density of states (22 atoms, 105 k-points, 480-point k-mesh for the density of states, spin-polarised): 5.7 min on 16 vCPUs (AMD EPYC)."]}}